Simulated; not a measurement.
{"formula": "CaAl2TeO6", "space_group": "C2/c", "property": "orbital make-up of the electronic states", "method": {"name": "r²SCAN, with Löwdin's projections of the states", "program": "our DFT code", "known_error": "In our tests on 61 crystals, our DFT code and VASP agreed within 0.05 eV on a centre and 1 point on a share nine times in ten, but another choice of orbitals often changes a share by 10 to 60% of itself, and typically moves a centre by 0.1 eV, or by 0.3 for an early metal's d and 0.7 for a metal's p."}, "notes": ["Our DFT code projects the states on free atoms' orbitals, made orthogonal by Löwdin's method, and our own script averages over energy, so counts and shares are approximate.", "A shell's centre is the mean energy of the middle 80% of its filled states, over all its element's atoms, and its marks are the means around their 10% and 90% points. Its count includes its share of the bonds, so a formally empty shell has one too.", "What a shell has below the lowest energy that is counted, as in the 2s bands of N, O and F, is left out, so its count can be short.", "Energies are from the valence-band top, and states are counted down to −12 eV, or −17 for Te 5s. A shell may have gaps between its marks, so its centre is a mean and needn't be a level. Weight in a distant band can pull a mark far out, and the centre too.", "The shares of the highest filled and the lowest empty state are means over any states that are degenerate with them. Those within 0.3 eV can differ, since a flatter band nearby can outweigh that state.", "The rest of the states lies in shells that aren't named, such as most elements' outer s, or in no orbital, as between the atoms. Most metals' empty p shells aren't projected on, so their neighbours' counts and shares take in part of that weight.", "The empty d shell of Ca is projected on for the shares, and not for the counts.", "The d shell of Ca is wide enough to take in part of the neighbours' states, so its weight in the filled states can be too high.", "These states are calculated without spin–orbit coupling, which would split Te 5p.", "The remaining notes are on the crystal's structure and ground state.", "The gap in r²SCAN is typically 20 to 30% too narrow, by our tests."], "values": {"filled_shells": {"Al 3p": {"electrons_per_atom": 0.7, "centre_eV": -3.43, "lower_mark_eV": -5.8, "upper_mark_eV": -1.4}, "Te 5s": {"electrons_per_atom": 1.4, "centre_eV": -8.31, "lower_mark_eV": -10.3, "upper_mark_eV": -0.3}, "Te 5p": {"electrons_per_atom": 1.8, "centre_eV": -4.75, "lower_mark_eV": -6.0, "upper_mark_eV": -1.0}, "O 2p": {"electrons_per_atom": 5.2, "centre_eV": -2.62, "lower_mark_eV": -5.5, "upper_mark_eV": -0.7}}, "shares_within_0.3_eV_of_the_valence_band_top_percent": {"O 2p": 75, "Te 5s": 11, "Te 5p": 9, "Ca 3d": 1, "Al 3p": 1, "the rest": 3}, "shares_within_0.3_eV_of_the_conduction_band_bottom_percent": {"Te 5p": 58, "O 2p": 21, "Ca 3d": 4, "Al 3p": 3, "the rest": 13}, "shares_of_the_highest_filled_state_percent": {"O 2p": 72, "Te 5s": 13, "Te 5p": 12, "Ca 3d": 1, "Al 3p": 1, "the rest": 3}, "shares_of_the_lowest_empty_state_percent": {"Te 5p": 58, "O 2p": 18, "Ca 3d": 6, "Al 3p": 4, "the rest": 14}}, "structure": {"cell": {"a": 10.32, "b": 9.212, "c": 5.808, "beta": 107.35}, "sites": [["Ca", "4e", 0, 0.1003, 0.25], ["Al", "8f", 0.2136, 0.4103, 0.2397], ["Te", "4e", 0, 0.7153, 0.25], ["O", "8f", 0.1054, 0.1307, 0.6658], ["O", "8f", 0.1179, 0.2586, 0.1002], ["O", "8f", 0.191, 0.458, 0.5154]], "relaxed_in": "r²SCAN", "starting_structure": "a calculated one from the Alexandria database"}, "ground_state": {"method": "r²SCAN", "program": "our DFT code", "energy_above_hull_meV_per_atom": 95, "magnetic_order": "none"}, "run_times": {"this_property": ["Our DFT code, r²SCAN single point with density of states, 2 runs (20 atoms, 80 k-points, 810-point k-mesh for the density of states): 34 to 39 s each on 16 vCPUs (AMD EPYC).", "Of these, the runs added for the analysis of the shells (methods run: r²SCAN) used 10 vCPU-minutes.", "Of these, the runs added for the analysis of the band edges (methods run: r²SCAN) used 9.1 vCPU-minutes.", "A calculation may also rest on runs that weren't added for it."]}}